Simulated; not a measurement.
{"formula": "MnPd9Sb2", "space_group": "P4/mmm", "property": "relaxed structure and formation energy", "method": {"name": "r²SCAN", "program": "dft", "known_error": "On magnetic metals in our tests, it missed measured formation enthalpies by 0.08 eV per atom and volumes by 2% on average. Its competing phases and elements may have used any of our builds. Put on one zero, their energies agreed within 0.13 meV per atom in nine of ten, but about one magnetic run in fifty ended in another state."}, "notes": ["A learned potential took the relaxation's first steps, and DFT finished it. No distortion of lower symmetry was looked for, except any that an order of spins or orbitals brings, so the crystal may be unstable against one.", "The values with spin–orbit coupling rest on a further run, with no atom moved and the spins started along c. All the others leave it out.", "The hull is built from a list of measured and predicted phases of these elements, in the same method. Most of those were relaxed by a learned potential and then loosely by DFT, which in a few left the potential's cell as it was.", "In our tests the cohesive energies of 22 transition metals missed by 0.4 eV per atom on average, and a compound carries its elements' errors in proportion.", "The states at the Fermi level are averaged over about 0.1 eV.", "A label such as Pd1 counts that element's sites, in the structure's order.", "The formation energy is relative to antiferromagnetic δ-Mn (lower in r²SCAN than its usual form), fcc Pd (ferromagnetic in r²SCAN, unlike the real metal; the moments lower that metal by about 10 meV per Pd atom) and rhombohedral Sb.", "Our list of phases has no other structure of this formula, so none was compared.", "r²SCAN can give a metal moments that are too large, or that the real one lacks, and can choose the wrong order."], "caution": "Some of these results are doubtful; see the notes after them.", "structure": {"cell": {"a": 3.984, "c": 11.929}, "sites": [["Mn", "1a", 0, 0, 0], ["Pd", "1c", 0.5, 0.5, 0], ["Pd", "2e", 0, 0.5, 0.5], ["Pd", "2h", 0.5, 0.5, 0.3346], ["Pd", "4i", 0, 0.5, 0.1623], ["Sb", "2g", 0, 0, 0.3234]], "relaxed_in": "r²SCAN", "before_relaxation": {"source": "a calculated one from the Alexandria database", "space_group": "P4/mmm", "cell": {"a": 4.015, "c": 12.018}, "sites": [["Mn", "1a", 0, 0, 0], ["Pd", "1c", 0.5, 0.5, 0], ["Pd", "2e", 0, 0.5, 0.5], ["Pd", "2h", 0.5, 0.5, 0.3341], ["Pd", "4i", 0, 0.5, 0.1617], ["Sb", "2g", 0, 0, 0.3234]]}}, "values": {"formation_energy_eV_per_atom": -0.389, "energy_above_hull_meV_per_atom": 17, "cohesive_energy_eV_per_atom": 4.16, "band_gap_eV": 0.0, "states_at_fermi_level_per_eV_per_atom": 0.23, "unenhanced_sommerfeld_coefficient_mJ_per_K2_per_mol_of_atoms": 0.54, "density_g_per_cm3": 11.02, "volume_Å3_per_atom": 15.78, "magnetic_order": "antiferromagnetic", "kind_of_order_is_decided_in_this_method": false, "net_moment_μB_per_formula_unit": 0.0, "formation_energy_with_spin_orbit_eV_per_atom": -0.383, "band_gap_with_spin_orbit_eV": 0.0, "states_at_fermi_level_with_spin_orbit_per_eV_per_atom": 0.23, "dimensions_of_bonding": 3, "is_polar": false, "nearest_neighbours_Å": {"Pd–Sb": 2.77, "Mn–Pd": 2.78, "Pd–Pd": 2.78}, "neighbours": {"Mn": "12 Pd (8 at 2.78 and 4 at 2.82 Å) [cuboctahedron]", "Pd1": "8 Pd at 2.78 Å and 4 Mn at 2.82 Å [cuboctahedron]", "Pd2": "8 Pd (4 at 2.80 and 4 at 2.82 Å) and 4 Sb at 2.90 Å [cuboctahedron]", "Pd3": "8 Pd (4 at 2.80 and 4 at 2.86 Å) and 4 Sb at 2.82 Å [cuboctahedron]", "Pd4": "2 Sb at 2.77 Å, 2 Mn at 2.78 Å and 8 Pd (2 at 2.78, 4 at 2.82 and 2 at 2.86 Å) [cuboctahedron]", "Sb": "12 Pd (4 at 2.77, 4 at 2.82 and 4 at 2.90 Å) [cuboctahedron]"}, "shortest_distances_of_other_pairs_Å": {"Mn–Sb": 3.86, "Mn–Mn": 3.98, "Sb–Sb": 3.98}, "lowest_mixture_of_other_formulas": [{"formula": "Pd20Sb7", "space_group": "R-3", "share_of_atoms": 0.6, "formation_energy_eV_per_atom": -0.439, "structure_is_from": "the Materials Project"}, {"formula": "MnPd3", "space_group": "I4/mmm", "share_of_atoms": 0.333, "formation_energy_eV_per_atom": -0.364, "structure_is_from": "the Materials Project"}, {"formula": "Pd5Sb", "space_group": "C2/m", "share_of_atoms": 0.067, "formation_energy_eV_per_atom": -0.315, "structure_is_by_analogy": true}], "energy_above_that_mixture_meV_per_atom": 17}, "notes_on_the_results": {"notes": ["The relaxed crystal is itself among the listed phases, one from Alexandria.", "The magnetic order is undecided, since the lowest states are too close to rank with confidence."]}, "run_times": {"relaxation_and_ground_state": ["The learned potential PET-OMat, first guess at the structure, which DFT may not use (12 atoms): 11 s on 4 vCPUs (AMD EPYC).", "r²SCAN single point, 2 runs (12 atoms, spin-polarised): 11 s (50 k-points) and 15 s (256 k-points, light settings) on 4 vCPUs (AMD EPYC).", "r²SCAN single point, 9 runs (spin-polarised): from 15 s (12 atoms, 486 k-points) to 98 s (48 atoms, 64 k-points, light settings) on 16 vCPUs (AMD EPYC), summing to 5.4 min.", "r²SCAN relaxation (12 atoms, 196 k-points, spin-polarised, 5 steps): 14 s on 16 vCPUs (AMD EPYC).", "r²SCAN single point with band energies (24 atoms, 324 k-points, bands at 77 k-points, spin-polarised): 95 s on 16 vCPUs (AMD EPYC).", "r²SCAN single point with density of states (24 atoms, 50 k-points, 400-point k-mesh for the density of states, spin-polarised): 34 s on 16 vCPUs (AMD EPYC).", "r²SCAN+SOC single point with density of states (24 atoms, 50 k-points, 400-point k-mesh for the density of states): 1.8 min on 16 vCPUs (AMD EPYC).", "Together these used 2.6 vCPU-hours."]}}